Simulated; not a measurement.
{"material": "Ti₅Si₃ on 4H-SiC(000-1)", "family": "contacts to silicon carbide", "design": {"semiconductor": "4H-SiC", "face": "(000-1)", "contact": "Ti5Si3"}, "name": "Ti₅Si₃ on 4H-SiC(000-1)", "semiconductor": "4H-SiC", "semiconductor_face": "(000-1)", "contact": "Ti5Si3", "contact_structure": "Mn₅Si₃ type", "contact_space_group": "P6_3/mcm", "spin": "none, so any magnetic order is left out", "terminating_element": null, "segregated_element": null, "method": "Periodic cells of alternating semiconductor and contact, each with two interfaces and its own orientation of the contact, which takes the strain. The learned potential PET-MAD chose each cell's endings and arrangement. Our DFT code then relaxed all but the semiconductor's middle in r²SCAN (PAW, 480 eV). A barrier joins r²SCAN's Fermi level to the bulk's HSE06 band edges through the electrostatic potential in that middle, with spin–orbit coupling in the valence edge. It is the named face's, and the interface energy is the mean of that face's and the opposite one's. The interface energy is against the bulk semiconductor and the strained contact, whose strain energy is the learned potential's, at the chemical potentials given, which are in the middle of any range that is left free, and against the pure element for any added atoms. That with no reservoir has each cell at the potentials that favour it least, of those that the two crystals allow. A relaxation has settled once its forces are under 0.12 eV/Å and the next step promises under 0.03 eV, or once they are under 0.35 eV/Å and two steps have gained under 0.03 eV.", "check_against_measurements": {"summary": "This method failed its comparison with measurements on such contacts. Against 8 published barriers of cleanly laid or reacted contacts on bare 6H-SiC, it was 0.39 eV off (root mean square), and 0.18 eV too high on average. Seven more, on oxygen-covered 3C-SiC, were 0.71 eV too low. Over all 15, the difference between two contacts was 0.51 eV off, which is worse than the 0.41 eV of predicting none, and had the right sign in only 12 of 23 pairs that differ by 0.2 eV or more. Most compounds, and interface energies, are unchecked. The calculated gaps are 0.11 to 0.14 eV under the measured ones in Hara's thesis (Kyoto University). So these values are this method's, and aren't known to be a real contact's.", "properties": {}}, "notes": ["with one cell, the barrier is that of the arrangement found, and another search could give a different one", "on this polar face the barrier is rough, as the potential's slope in the semiconductor's middle is followed in a straight line to the face", "every interface is clean and at 0 K; the search lets the outer 3 to 4 Å of each crystal mix, which for a reactive metal can take up most or all of the contact, as that may be only 11 Å thick", "the search is short and can miss the lowest arrangement, and the barriers have no image lowering or band bending", "the k-mesh is shifted to leave out the zone's centre, so states at a band's very edge aren't sampled; a negative barrier means that the Fermi level lies in the band, and its size is rough", "VASP supplied the band edges' small steps from the k-mesh to the true extrema, and the spin–orbit shift", "the search could add or remove outer atoms, so the element that meets the contact needn't be the one that usually ends this face"], "electron_barrier_eV": 1.72, "hole_barrier_eV": 1.41, "hse06_band_gap_eV": 3.14, "interface_energy_J_per_m2": 2.22, "interface_energy_with_no_reservoir_J_per_m2": 2.23, "values_are": "means over the cells", "cells_without_a_result": 0, "barrier_standard_error_eV": 0.27, "barrier_standard_error_is": "from the 0.27 eV by which such a contact's cells usually scatter", "chemical_potentials_against_the_elements_eV": {"Si": -0.36, "C": -0.36, "Ti": -1.09}, "cells": [{"contact_face": "(11-20)", "contact_strains_percent": [4.2, -4.6], "area_angstrom2": 65.5, "formula": "C73Si93Ti33", "electron_barrier_eV": 1.72, "hole_barrier_eV": 1.41, "interface_energy_J_per_m2": 2.22, "rough_electron_barrier_at_the_opposite_face_eV": 1.2, "k_mesh": [6, 2, 1], "largest_force_eV_per_angstrom": 0.098, "relaxation_settled": true, "thickest_mixed_layer_angstrom": 1.4, "contact_atoms": 52, "contact_atoms_over_3.6_angstrom_from_the_semiconductors": 26, "structure_from_the_learned_potential": {"lattice_angstrom": [[4.614, 2.664, 0.0], [-6.152, 10.655, 0.0], [1.293, -4.601, 35.687]], "species": ["Ti", "Ti", "Ti", "Ti", "Ti", "Ti", "Si", "Si", "Si", "Ti", "Ti", "Si", "Si", "Si", "Ti", "Ti", "Si", "Si", "Si", "Si", "Si", "Si", "Si", "Si", "Si", "Si", "C", "C", "C", "C", "C", "C", "C", "C", "Si", "Si", "Si", "Si", "Si", "Si", "Si", "Si", "C", "C", "C", "C", "C", "C", "C", "C", "Si", "Si", "Si", "Si", "Si", "Si", "Si", "Si", "C", "C", "C", "C", "C", "C", "C", "C", "Si", "Si", "Si", "Si", "Si", "Si", "Si", "Si", "C", "C", "C", "C", "C", "C", "C", "C", "Si", "Si", "Si", "Si", "Si", "Si", "Si", "Si", "C", "C", "C", "C", "C", "C", "C", "C", "Si", "Si", "Si", "Si", "Si", "Si", "Si", "Si", "C", "C", "C", "C", "C", "C", "C", "C", "Si", "Si", "Si", "Si", "Si", "Si", "Si", "Si", "C", "C", "C", "C", "C", "C", "C", "C", "Si", "Si", "Si", "Si", "Si", "Si", "Si", "Si", "C", "C", "C", "C", "C", "C", "C", "C", "Si", "Si", "Si", "Si", "Si", "Si", "Si", "Si", "C", "C", "C", "C", "C", "C", "C", "C", "Ti", "Ti", "Ti", "Si", "Ti", "Ti", "Ti", "Ti", "C", "Si", "Ti", "Ti", "Si", "Si", "Ti", "Ti", "Si", "Si", "Ti", "Ti", "Si", "Ti", "Ti", "Ti", "Ti", "Si", "Ti", "Ti", "Si", "Si", "Ti", "Ti", "Si", "Si", "Ti", "Ti", "Si"], "cartesian_positions_angstrom": [[-1.612, 3.155, -15.359], [-5.768, 10.356, -15.363], [0.682, 4.525, -15.322], [-3.435, 11.659, -15.323], [-1.171, 9.944, -14.639], [0.325, 7.344, -14.641], [0.548, 2.098, -14.379], [-3.684, 9.56, -14.016], [-1.26, 5.359, -14.015], [-2.975, 7.169, -14.1], [2.908, 3.465, -13.345], [1.495, 5.545, -13.02], [-2.143, 11.865, -13.023], [-1.005, 8.31, -12.691], [-0.25, 3.549, -12.453], [-4.738, 11.336, -12.452], [-0.116, 10.792, -12.483], [1.583, 7.836, -12.485], [1.515, 2.651, -10.525], [-3.049, 10.659, -10.454], [0.015, 5.35, -10.456], [4.548, 2.626, -10.443], [3.009, 5.293, -10.442], [-1.46, 8.038, -10.361], [-4.586, 8.013, -10.235], [-3.045, 5.344, -10.236], [-0.026, 3.541, -9.872], [-4.639, 11.527, -9.871], [3.024, 3.524, -9.816], [-1.49, 6.254, -9.751], [-3.02, 8.904, -9.751], [-1.557, 11.545, -9.727], [1.528, 6.201, -9.728], [0.043, 8.906, -9.646], [-4.626, 11.537, -7.935], [-0.015, 3.548, -7.936], [3.051, 3.54, -7.91], [-1.511, 6.233, -7.85], [-3.048, 8.898, -7.85], [-1.553, 11.55, -7.853], [1.534, 6.203, -7.854], [0.017, 8.891, -7.79], [-0.015, 1.77, -7.313], [-4.613, 9.776, -7.27], [-1.532, 4.439, -7.27], [1.521, 4.422, -7.274], [3.05, 1.774, -7.273], [-3.05, 7.121, -7.225], [-1.529, 9.783, -7.214], [0.015, 7.107, -7.214], [-3.087, 12.434, -5.364], [-0.004, 1.775, -5.384], [-1.537, 9.776, -5.33], [-4.614, 9.777, -5.36], [0.008, 7.101, -5.33], [-3.065, 7.111, -5.335], [1.533, 4.43, -5.365], [-1.531, 4.437, -5.36], [-1.541, 11.554, -4.726], [1.531, 0.893, -4.732], [0.005, 8.882, -4.715], [-3.078, 8.887, -4.717], [1.546, 6.208, -4.726], [-1.533, 6.212, -4.717], [3.075, 3.553, -4.737], [-0.001, 3.545, -4.732], [-1.538, 11.543, -2.832], [1.538, 0.888, -2.832], [0.0, 8.879, -2.832], [-3.076, 8.879, -2.832], [1.538, 6.215, -2.832], [-1.538, 6.215, -2.832], [3.076, 3.552, -2.832], [0.0, 3.552, -2.832], [0.0, 10.655, -2.209], [-3.076, 10.655, -2.209], [-3.076, 5.327, -2.209], [-1.538, 7.991, -2.209], [-1.538, 2.664, -2.209], [0.0, 5.327, -2.209], [0.0, 0.0, -2.209], [1.538, 2.664, -2.209], [0.0, 10.655, -0.315], [-3.076, 10.655, -0.315], [-3.076, 5.327, -0.315], [-1.538, 7.991, -0.315], [-1.538, 2.664, -0.315], [0.0, 5.327, -0.315], [0.0, 0.0, -0.315], [1.538, 2.664, -0.315], [-1.538, 11.543, 0.315], [1.538, 0.888, 0.315], [0.0, 8.879, 0.315], [-3.076, 8.879, 0.315], [1.538, 6.215, 0.315], [-1.538, 6.215, 0.315], [3.076, 3.552, 0.315], [0.0, 3.552, 0.315], [-1.538, 11.543, 2.203], [1.538, 0.888, 2.203], [0.0, 8.879, 2.203], [-3.076, 8.879, 2.203], [1.538, 6.215, 2.203], [-1.538, 6.215, 2.203], [3.076, 3.552, 2.203], [0.0, 3.552, 2.203], [-3.076, 12.431, 2.826], [0.0, 1.776, 2.826], [-1.538, 9.767, 2.826], [-4.614, 9.767, 2.826], [0.0, 7.103, 2.826], [-3.076, 7.103, 2.826], [1.538, 4.44, 2.826], [-1.538, 4.44, 2.826], [-3.073, 12.423, 4.721], [0.004, 1.774, 4.717], [-1.542, 9.764, 4.732], [-4.615, 9.761, 4.728], [-0.005, 7.109, 4.721], [-3.081, 7.105, 4.727], [1.544, 4.442, 4.714], [-1.536, 4.443, 4.717], [-1.539, 11.539, 5.366], [1.536, 0.885, 5.351], [-0.003, 8.879, 5.366], [-3.08, 8.876, 5.371], [1.535, 6.22, 5.342], [-1.541, 6.214, 5.351], [3.079, 3.546, 5.342], [0.009, 3.556, 5.342], [0.017, 3.559, 7.219], [3.087, 3.535, 7.22], [1.532, 6.23, 7.22], [-1.547, 6.216, 7.237], [-4.615, 11.531, 7.237], [-0.006, 8.88, 7.267], [-1.538, 11.534, 7.267], [-3.085, 8.871, 7.277], [-1.532, 2.664, 7.776], [1.547, 2.657, 7.851], [0.001, 5.334, 7.85], [-6.153, 10.655, 7.875], [-3.073, 5.323, 7.876], [-3.09, 10.663, 7.88], [-1.536, 7.97, 7.88], [-0.008, 10.648, 7.912], [-1.502, 2.682, 9.618], [1.582, 2.604, 9.743], [-0.027, 5.39, 9.743], [-1.542, 13.28, 9.79], [1.506, 8.001, 9.791], [-3.096, 10.69, 9.788], [-1.514, 7.95, 9.788], [-0.024, 10.637, 9.85], [0.013, 3.557, 10.313], [-3.056, 8.887, 10.317], [1.578, 6.19, 10.364], [3.078, 3.594, 10.366], [-1.559, 11.534, 10.434], [-0.015, 8.858, 10.434], [1.491, 0.88, 10.479], [-1.565, 6.173, 10.482], [1.548, 4.444, 11.67], [-0.168, 1.853, 11.92], [-1.552, 4.244, 11.921], [-2.483, 9.208, 12.07], [0.094, 8.51, 12.557], [-1.807, 11.795, 12.557], [-4.307, 10.852, 12.658], [-1.969, 6.811, 12.664], [0.09, 3.596, 13.043], [-4.165, 8.241, 13.536], [1.794, 2.826, 13.884], [0.28, 5.454, 13.887], [-0.112, 0.586, 14.233], [-2.616, 4.923, 14.236], [-1.93, 9.529, 14.474], [-1.228, 2.832, 14.569], [-0.707, 7.494, 14.985], [-3.085, 11.603, 14.985], [-4.993, 9.432, 15.647], [-3.544, 6.929, 15.648], [1.081, 4.164, 15.897], [3.294, 3.016, 16.546], [-1.142, 5.362, 16.462], [1.006, 1.64, 16.462], [1.194, 6.656, 16.546], [-1.173, 2.863, 17.261], [-1.272, 8.242, 17.388], [-2.716, 10.739, 17.387], [-3.096, 6.108, 18.026], [-5.477, 10.228, 18.027], [1.174, 4.216, 18.446], [-4.329, 8.143, 18.594], [2.317, 1.991, 18.748], [-0.18, 6.319, 18.748], [-1.995, 4.173, 19.28], [-0.448, 1.493, 19.28], [-2.028, 9.472, 19.503]]}, "structure_relaxed_in_r2scan": {"lattice_angstrom": [[4.614, 2.664, 0.0], [-6.152, 10.655, 0.0], [1.304, -4.589, 35.71]], "species": ["Ti", "Ti", "Ti", "Ti", "Ti", "Ti", "Si", "Si", "Si", "Ti", "Ti", "Si", "Si", "Si", "Ti", "Ti", "Si", "Si", "Si", "Si", "Si", "Si", "Si", "Si", "Si", "Si", "C", "C", "C", "C", "C", "C", "C", "C", "Si", "Si", "Si", "Si", "Si", "Si", "Si", "Si", "C", "C", "C", "C", "C", "C", "C", "C", "Si", "Si", "Si", "Si", "Si", "Si", "Si", "Si", "C", "C", "C", "C", "C", "C", "C", "C", "Si", "Si", "Si", "Si", "Si", "Si", "Si", "Si", "C", "C", "C", "C", "C", "C", "C", "C", "Si", "Si", "Si", "Si", "Si", "Si", "Si", "Si", "C", "C", "C", "C", "C", "C", "C", "C", "Si", "Si", "Si", "Si", "Si", "Si", "Si", "Si", "C", "C", "C", "C", "C", "C", "C", "C", "Si", "Si", "Si", "Si", "Si", "Si", "Si", "Si", "C", "C", "C", "C", "C", "C", "C", "C", "Si", "Si", "Si", "Si", "Si", "Si", "Si", "Si", "C", "C", "C", "C", "C", "C", "C", "C", "Si", "Si", "Si", "Si", "Si", "Si", "Si", "Si", "C", "C", "C", "C", "C", "C", "C", "C", "Ti", "Ti", "Ti", "Si", "Ti", "Ti", "Ti", "Ti", "C", "Si", "Ti", "Ti", "Si", "Si", "Ti", "Ti", "Si", "Si", "Ti", "Ti", "Si", "Ti", "Ti", "Ti", "Ti", "Si", "Ti", "Ti", "Si", "Si", "Ti", "Ti", "Si", "Si", "Ti", "Ti", "Si"], "cartesian_positions_angstrom": [[-1.621, 3.176, -15.322], [-5.754, 10.336, -15.322], [0.688, 4.529, -15.347], [-3.428, 11.658, -15.345], [-1.161, 9.925, -14.673], [0.318, 7.36, -14.676], [0.553, 2.1, -14.379], [-3.63, 9.585, -13.971], [-1.205, 5.391, -13.97], [-2.98, 7.162, -14.087], [2.908, 3.461, -13.427], [1.467, 5.498, -13.034], [-2.195, 11.853, -13.032], [-0.982, 8.319, -12.712], [-0.278, 3.519, -12.423], [-4.784, 11.325, -12.423], [-0.156, 10.834, -12.494], [1.612, 7.772, -12.496], [1.526, 2.659, -10.518], [-3.045, 10.659, -10.446], [0.016, 5.356, -10.446], [4.548, 2.64, -10.428], [3.021, 5.285, -10.43], [-1.464, 8.037, -10.385], [-4.591, 8.008, -10.252], [-3.052, 5.342, -10.253], [-0.019, 3.547, -9.861], [-4.629, 11.532, -9.861], [3.029, 3.527, -9.779], [-1.498, 6.253, -9.76], [-3.026, 8.899, -9.76], [-1.551, 11.551, -9.716], [1.536, 6.203, -9.717], [0.034, 8.901, -9.649], [-4.621, 11.538, -7.931], [-0.009, 3.551, -7.931], [3.05, 3.538, -7.896], [-1.514, 6.234, -7.86], [-3.049, 8.894, -7.86], [-1.553, 11.548, -7.851], [1.534, 6.202, -7.852], [0.016, 8.89, -7.798], [-0.01, 1.772, -7.302], [-4.61, 9.774, -7.266], [-1.532, 4.441, -7.266], [1.523, 4.425, -7.258], [3.054, 1.772, -7.257], [-3.052, 7.119, -7.221], [-1.53, 9.779, -7.212], [0.013, 7.106, -7.212], [-3.087, 12.431, -5.361], [-0.003, 1.775, -5.38], [-1.538, 9.773, -5.334], [-4.615, 9.774, -5.36], [0.004, 7.101, -5.334], [-3.065, 7.111, -5.336], [1.531, 4.431, -5.361], [-1.533, 4.437, -5.36], [-1.541, 11.551, -4.723], [1.531, 0.891, -4.728], [0.005, 8.882, -4.714], [-3.079, 8.886, -4.715], [1.543, 6.21, -4.724], [-1.535, 6.211, -4.715], [3.075, 3.553, -4.733], [-0.002, 3.545, -4.728], [-1.538, 11.543, -2.832], [1.538, 0.888, -2.832], [0.0, 8.879, -2.832], [-3.076, 8.879, -2.832], [1.538, 6.215, -2.832], [-1.538, 6.215, -2.832], [3.076, 3.552, -2.832], [0.0, 3.552, -2.832], [0.0, 10.655, -2.209], [-3.076, 10.655, -2.209], [-3.076, 5.327, -2.209], [-1.538, 7.991, -2.209], [-1.538, 2.664, -2.209], [0.0, 5.327, -2.209], [0.0, 0.0, -2.209], [1.538, 2.664, -2.209], [0.0, 10.655, -0.315], [-3.076, 10.655, -0.315], [-3.076, 5.327, -0.315], [-1.538, 7.991, -0.315], [-1.538, 2.664, -0.315], [0.0, 5.327, -0.315], [0.0, 0.0, -0.315], [1.538, 2.664, -0.315], [-1.538, 11.543, 0.315], [1.538, 0.888, 0.315], [0.0, 8.879, 0.315], [-3.076, 8.879, 0.315], [1.538, 6.215, 0.315], [-1.538, 6.215, 0.315], [3.076, 3.552, 0.315], [0.0, 3.552, 0.315], [-1.538, 11.543, 2.203], [1.538, 0.888, 2.203], [0.0, 8.879, 2.203], [-3.076, 8.879, 2.203], [1.538, 6.215, 2.203], [-1.538, 6.215, 2.203], [3.076, 3.552, 2.203], [0.0, 3.552, 2.203], [-3.076, 12.431, 2.826], [0.0, 1.776, 2.826], [-1.538, 9.767, 2.826], [-4.614, 9.767, 2.826], [0.0, 7.103, 2.826], [-3.076, 7.103, 2.826], [1.538, 4.44, 2.826], [-1.538, 4.44, 2.826], [-3.075, 12.422, 4.722], [0.001, 1.773, 4.718], [-1.542, 9.764, 4.732], [-4.615, 9.76, 4.728], [-0.006, 7.107, 4.722], [-3.082, 7.103, 4.728], [1.54, 4.439, 4.716], [-1.54, 4.441, 4.718], [-1.539, 11.539, 5.361], [1.534, 0.883, 5.346], [-0.004, 8.879, 5.361], [-3.079, 8.875, 5.367], [1.532, 6.217, 5.338], [-1.543, 6.213, 5.346], [3.076, 3.544, 5.337], [0.004, 3.553, 5.338], [0.006, 3.554, 7.222], [3.081, 3.533, 7.222], [1.526, 6.226, 7.223], [-1.552, 6.215, 7.235], [-4.619, 11.528, 7.235], [-0.005, 8.88, 7.264], [-1.539, 11.535, 7.264], [-3.085, 8.872, 7.276], [-1.541, 2.66, 7.783], [1.537, 2.652, 7.843], [-0.008, 5.33, 7.843], [-6.156, 10.654, 7.87], [-3.078, 5.32, 7.871], [-3.089, 10.663, 7.871], [-1.536, 7.972, 7.871], [-0.007, 10.649, 7.907], [-1.534, 2.663, 9.636], [1.564, 2.599, 9.73], [-0.04, 5.377, 9.731], [-1.541, 13.279, 9.791], [1.505, 8.003, 9.792], [-3.09, 10.689, 9.781], [-1.514, 7.957, 9.781], [-0.022, 10.639, 9.851], [-0.005, 3.545, 10.304], [-3.049, 8.892, 10.317], [1.552, 6.182, 10.346], [3.057, 3.576, 10.346], [-1.558, 11.54, 10.431], [-0.009, 8.858, 10.431], [1.499, 0.874, 10.459], [-1.567, 6.184, 10.459], [1.521, 4.426, 11.662], [-0.226, 1.833, 11.943], [-1.596, 4.206, 11.944], [-2.48, 9.213, 12.077], [0.124, 8.484, 12.58], [-1.812, 11.836, 12.582], [-4.294, 10.871, 12.637], [-1.951, 6.815, 12.64], [0.078, 3.589, 13.047], [-4.139, 8.257, 13.555], [1.806, 2.833, 13.901], [0.287, 5.462, 13.903], [-0.105, 0.614, 14.25], [-2.591, 4.918, 14.253], [-1.837, 9.586, 14.466], [-1.192, 2.855, 14.637], [-0.704, 7.517, 15.002], [-3.064, 11.601, 15.001], [-4.97, 9.463, 15.662], [-3.509, 6.935, 15.664], [1.046, 4.146, 15.884], [3.292, 3.055, 16.547], [-1.134, 5.383, 16.484], [1.026, 1.64, 16.483], [1.224, 6.637, 16.548], [-1.117, 2.897, 17.302], [-1.263, 8.24, 17.417], [-2.716, 10.754, 17.416], [-3.11, 6.101, 18.042], [-5.491, 10.224, 18.041], [1.183, 4.226, 18.418], [-4.307, 8.159, 18.621], [2.339, 2.022, 18.764], [-0.147, 6.329, 18.765], [-1.972, 4.181, 19.326], [-0.434, 1.514, 19.325], [-2.004, 9.488, 19.518]]}}], "run_times": ["structure search with the learned potential PET-MAD (199 atoms): 1,434 s on 16 vCPUs (AMD EPYC).", "r²SCAN relaxation in our DFT code (199 atoms): 171 s on 16 vCPUs (AMD EPYC).", "r²SCAN single point in our DFT code (199 atoms): 426 s on 16 vCPUs (AMD EPYC)."]}